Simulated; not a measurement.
{"formula": "Ba3Sb2", "space_group": "P-3m1", "property": "Mössbauer parameters", "of": {"nucleus": "121Sb"}, "method": {"name": "r²SCAN+rVV10", "program": "dft", "known_error": "In our tests its isomer shifts missed 16 measured ones by 0.5 mm/s on average, and its quadrupole couplings missed 83 measured ones of various elements, three of them Sb's, by 10% in the median."}, "notes": ["The parameters are for atoms at rest. Velocities are for the γ ray of 37.13 keV. The coupling is eQVzz, for the ground level's tabulated quadrupole moment Q of −543 mb (Stone, IAEA, INDC(NDS)-0833, 2021).", "The isomer shift is against InSb, from the density at the nucleus by a straight line that is fitted to the measured shifts of 16 sites. In our tests that line put InSb itself at +0.47 mm/s, and not at zero. How well it ranks similar crystals hasn't been tested.", "Spin–orbit coupling is left out, which can move the gradients at and beside Sb. In our tests it moved some heavy elements' by next to nothing, and Bi's in Bi₂Se₃ by over half."], "caution": "The crystal's structure or ground state is in some doubt; see the notes after the results.", "structure": {"cell": {"a": 5.888, "c": 7.326}, "sites": [["Ba", "1a", 0, 0, 0], ["Ba", "2d", "1/3", "2/3", 0.3027], ["Sb", "2d", "1/3", "2/3", 0.7877]], "relaxed_in": "r²SCAN+rVV10", "starting_structure": "a calculated one from the Alexandria database"}, "values": {"sites": {"Sb": {"isomer_shift_mm_per_s": 1.11, "quadrupole_coupling_mm_per_s": 0.24, "Vzz_1e21_V_per_m2": -0.54, "asymmetry": 0, "Vzz_axis": "along c (towards a neighbouring Ba)"}}}, "ground_state": {"method": "r²SCAN+rVV10", "program": "dft", "energy_above_hull_meV_per_atom": 23, "magnetic_order": "none"}, "notes_on_the_results": {"notes": ["By Löwdin's projections, Sb's valence shell holds 1.54 s and 4.02 p electrons, of which the p orbital along the axis of Vzz holds 1.34 electrons, and the two across it 1.34 each on average. These counts move charge from anions to cations, so they compare only between sites with like neighbours, and to about 0.03 electron. In our tests an imbalance of under 0.2 electron followed the gradient poorly. In a few test crystals an s electron was worth about −19 mm/s of shift, and a p electron +1.", "The remaining notes are on the crystal's structure and ground state.", "The crystal's relaxation began in space group C2/m with 15 atoms in the primitive cell, and ended within 0.03 Å of the higher symmetry of space group P-3m1.", "The crystal lies 23 meV per atom above another structure of this formula, one from our own calculations in space group Pnma.", "In r²SCAN+rVV10, a gap as narrow as this crystal's is often half the real one, or less."]}, "run_times": {"this_property": ["r²SCAN+rVV10 single point with electric field gradients (5 atoms, 240 k-points): 11 s on 4 vCPUs (AMD EPYC).", "r²SCAN+rVV10 single point (5 atoms, 240 k-points): 13 s on 4 vCPUs (AMD EPYC).", "Together these used 96 vCPU-seconds."]}}